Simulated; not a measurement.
{"formula": "Ag8GeTe6", "space_group": "P1", "property": "Bader charges", "method": {"name": "r²SCAN+rVV10, with Bader's analysis of the density", "program": "our DFT code", "known_error": "In our tests on over 100 crystals, our DFT code's and VASP's mean charges of an element differed by 0.01 e in the median, and by about 0.3 e at most, in perchlorates, where our DFT code's match a calculation with all the electrons."}, "notes": ["Sites are numbered by element in the order of the structure's list, and are given only where an element's atoms differ by 0.05 e or more.", "A Bader charge is not an oxidation state: in a salt it's usually smaller, and in an alloy it also counts how the atoms share the space.", "Our own script averages the atoms' charges, and gives any maximum of the density on a bond between two like atoms of a non-metal or metalloid to those atoms.", "The values leave out spin–orbit coupling.", "The remaining notes are on the crystal's structure and ground state.", "r²SCAN+rVV10 puts Cu's and Ag's filled d levels too high, so such a compound's gap is typically 0.6 to 1.1 eV too narrow, and can close."], "caution": "The crystal's structure or ground state is in some doubt; see the notes after the results.", "values": {"mean_charges_e": {"Ag": 0.16, "Ge": 0.46, "Te": -0.3}, "charges_of_unlike_sites_e": {"Te1": -0.26, "Te2": -0.27, "Te3": -0.32, "Te4": -0.33, "Te5": -0.28, "Te6": -0.31}, "mean_basin_volumes_Å3": {"Ag": 21.2, "Ge": 18.8, "Te": 33.3}}, "structure": {"cell": {"a": 8.143, "b": 8.101, "c": 8.294, "alpha": 60.13, "beta": 59.06, "gamma": 61.28}, "sites": [["Ag", "1a", 0, 0, 0], ["Ag", "1a", 0.0116, 0.3631, 0.532], ["Ag", "1a", 0.0044, 0.7627, 0.4223], ["Ag", "1a", 0.4479, 0.6162, 0.5453], ["Ag", "1a", 0.5609, 0.954, 0.4779], ["Ag", "1a", 0.751, 0.101, 0.757], ["Ag", "1a", 1.0461, 0.713, 0.8547], ["Ag", "1a", 0.8297, 0.1832, 0.3128], ["Ge", "1a", 0.5294, 0.5381, 0.0084], ["Te", "1a", 0.1267, 0.9977, 0.4727], ["Te", "1a", 0.4036, 0.3581, 0.9329], ["Te", "1a", 0.4195, 0.9178, 0.8737], ["Te", "1a", 0.416, 0.3902, 0.3936], ["Te", "1a", 0.8206, 0.6947, 0.263], ["Te", "1a", 0.9165, 0.4133, 0.8885]], "relaxed_in": "r²SCAN+rVV10", "starting_structure": "a calculated one from the Alexandria database"}, "ground_state": {"method": "r²SCAN+rVV10", "program": "our DFT code", "energy_above_hull_meV_per_atom": 14, "magnetic_order": "none"}, "notes_on_the_results": {"notes": ["The remaining notes are on the crystal's structure and ground state.", "The crystal's relaxation moved far from the starting structure.", "The crystal lies 14 meV per atom above another structure of this formula, one built by analogy with a form of Ag₈GeS₆, in space group Pna2_1.", "The ground state's band edges weren't searched for again with spin–orbit coupling, so its gap with that may be too wide."]}, "run_times": {"this_property": ["Our DFT code, r²SCAN+rVV10 single point with Bader charges (15 atoms, 120 k-points): 96 s on 16 vCPUs (Intel Xeon)."]}}